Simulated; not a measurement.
{"formula": "MgS", "space_group": "F-43m", "property": "surface energy and band edges", "of": {"face": "(1 0 0)", "termination": "half a plane of Mg, with S at 1.42 Å beneath it as cut"}, "method": {"name": "r²SCAN on a slab, with HSE06 for the band edges that are marked so", "program": "dft", "known_error": "In our tests on ten faces, ionisation energies were on average 0.4 eV off in HSE06 and 0.8 in r²SCAN, and up to 1.1 and 1.7 too low (MgO), and seven faces' affinities 0.3 and 0.4 eV off on average, and up to 0.9 and 1.2; the surface energy is untested."}, "notes": ["The band edges are the crystal's own, and leave out the face's states in the gap.", "The cut leaves half of one plane on each side, and a face that ends in a whole plane can have very different values.", "The cut breaks 12.5 Mg–S (2.45 Å) bonds per nm², for the two new faces together.", "The slab is bare and stoichiometric. A learned potential (PET-OMat) chose its cut and starting positions, from which r²SCAN relaxed it, with its middle held. A reconstruction may have been missed.", "The remaining notes are on the crystal's structure and ground state.", "The gap in r²SCAN is typically 20 to 30% too narrow, by our tests."], "structure": {"cell": {"a": 5.663}, "sites": [["Mg", "4a", 0, 0, 0], ["S", "4c", 0.25, 0.25, 0.25]], "relaxed_in": "r²SCAN", "starting_structure": "a calculated one from the Open Quantum Materials Database", "slab": {"atoms": 32, "thickness_A": 22.7, "surface_cell": {"a": 5.66, "b": 5.66, "gamma": 90.0}}}, "values": {"surface_energy_J_per_m2": 1.11, "ionisation_energy_eV": 5.76, "electron_affinity_eV": 1.62, "ionisation_energy_hse06_eV": 6.15, "electron_affinity_hse06_eV": 1.62, "gap_at_face_eV": 3.53, "filled_surface_states_above_valence_top_eV": 0.17, "empty_surface_states_below_conduction_bottom_eV": 0.44, "tensile_surface_stress_averaged_over_directions_N_per_m": -0.4, "outer_atoms_move_out_from_slab_middle_A": {"Mg": -0.94}}, "ground_state": {"method": "r²SCAN", "program": "dft", "energy_above_hull_meV_per_atom": 31, "magnetic_order": "none"}, "notes_on_the_results": {"notes": ["The remaining notes are on the crystal's structure and ground state.", "The crystal lies 31 meV per atom above another structure of this formula, a measured one (COD 9008672) in space group Fm-3m."]}, "run_times": {"this_property": ["The learned potential PET-OMat, screening and relaxations of candidate slabs, 4 runs (at most 128 atoms): from 20 s (1 face) to 65 s (7 faces) on 16 vCPUs (AMD EPYC), summing to 3.1 min.", "r²SCAN relaxation in a fixed cell (16 atoms, 12 k-points, cell with vacuum, 3 steps): 16 s on 4 vCPUs (Intel Xeon 6975P-C).", "r²SCAN relaxation in a fixed cell, 7 runs (cell with vacuum): from 7 s (32 atoms, 9 k-points, 2 steps) to 45 s (64 atoms, 6 k-points, 6 steps) on 16 vCPUs (AMD EPYC), summing to 2.8 min.", "r²SCAN single point, 10 runs: from 3 s (2 atoms, 240 k-points) to 23 s (32 atoms, 16 k-points, cell with vacuum) on 4 vCPUs, summing to 2.0 min.", "r²SCAN single point, 14 runs: from 12 s (2 atoms, 4,900 k-points) to 2.5 min (64 atoms, 48 k-points, cell with vacuum) on 16 vCPUs, summing to 10 min.", "r²SCAN single point with band energies, 4 runs (cell with vacuum): from 14 s (32 atoms, 16 k-points, bands at 17 k-points) to 1.7 min (64 atoms, 6 k-points, bands at 17 k-points) on 16 vCPUs, summing to 3.6 min.", "r²SCAN single point with band energies (2 atoms, 5×5×5 k-mesh, bands at 1 k-point): 4 s on 4 vCPUs (AMD EPYC).", "HSE06 single point with band energies (2 atoms, 5×5×5 k-mesh, bands at 2 k-points): 4 s on 16 vCPUs (AMD EPYC).", "HSE06 single point, 4 runs (cell with vacuum): from 52 s (16 atoms, 9 k-points) to 7.0 min (48 atoms, 4 k-points) on 16 vCPUs, summing to 16 min.", "Together these used 9.7 vCPU-hours.", "These runs were for 5 cuts of its faces together."]}}